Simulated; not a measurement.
{"formula": "CaV4O4(PO4)4", "space_group": "P-1", "property": "a calculation that gave no result", "of": {"calculation": "a fit to the energies of spin orders", "settings": {"transition": "Curie"}}, "method": {"name": "a fit to the energies of spin orders, for the crystal as relaxed in r²SCAN+U (U = 1 eV on V)", "program": "The DFT code for the ground state"}, "notes": ["The remaining notes are on the crystal's structure and ground state.", "r²SCAN+U can choose the wrong magnetic order, or give one to a crystal that really has none.", "A U can give moments to a compound with one d electron that really has none, as it does the metal SrVO₃, and VO₂, whose ions really pair."], "caution": "The crystal's structure or ground state is in some doubt; see the notes after the results.", "structure": {"cell": {"a": 5.214, "b": 7.226, "c": 10.21, "alpha": 70.95, "beta": 76.1, "gamma": 69.73}, "sites": [["Ca", "1a", 0, 0, 0], ["V", "1b", 0, 0, 0.5], ["V", "1e", 0.5, 0.5, 0], ["V", "2i", 0.0746, 0.7043, 0.2836], ["P", "2i", 0.2963, 0.5777, 0.7097], ["P", "2i", 0.4239, 0.0364, 0.2193], ["O", "2i", 0.0062, 0.1946, 0.5736], ["O", "2i", 0.0951, 0.4948, 0.6732], ["O", "2i", 0.2233, 0.6487, 0.0965], ["O", "2i", 0.2211, 0.8073, 0.6377], ["O", "2i", 0.2476, 0.9404, 0.1753], ["O", "2i", 0.2603, 0.5446, 0.8692], ["O", "2i", 0.272, 0.0939, 0.7965], ["O", "2i", 0.3191, 0.0383, 0.3732], ["O", "2i", 0.4009, 0.2507, 0.1202], ["O", "2i", 0.4087, 0.5233, 0.3483]], "relaxed_in": "r²SCAN+U (U = 1 eV on V)", "starting_structure": "a calculated one from the Alexandria database"}, "ground_state": {"method": "r²SCAN+U", "program": "dft", "energy_above_hull_meV_per_atom": 81, "magnetic_order": "ferromagnetic", "kind_of_order_is_decided_in_this_method": false}, "notes_on_the_results": {"notes": ["The calculation in r²SCAN+U (U = 1 eV on V) gave no ordering temperature. The couplings were to be fitted to the energies of collinear orders. 17 runs were made, in cells of up to 58 atoms, of which 8 are left out, for moments that changed their sizes or directions. The k-meshes have 32 to 64 points. That leaves too few to fix the couplings, so there are no values. Spins that turn over or change size with their order don't follow a Heisenberg model.", "The remaining notes are on the crystal's structure and ground state.", "The magnetic order is undecided, since the lowest states are too close to rank with confidence."]}, "run_times": {"this_calculation": ["r²SCAN+U single point, 17 runs (spin-polarised): from 27 s (29 atoms, 64 k-points) to 99 s (58 atoms, 36 k-points) on 16 vCPUs, summing to 15 min."]}}